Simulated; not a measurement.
{"formula": "Ba12Cl5F19", "space_group": "P-62m", "property": "second-order optical susceptibility", "method": {"name": "r²SCAN perturbation theory to third order, for the electrons at low frequency with the ions held", "program": "The DFT code, with our own scripts for the figures over directions", "known_error": "In our tests on 17 crystals with gaps over 1.5 eV in r²SCAN, a main entry was typically 15% from the one measured with infrared light and at worst 3 times it, in NaNO₂, and small entries were far rougher."}, "notes": ["The response has local fields but no excitons, and keeps r²SCAN's own gap, which is about 6.6 eV on its k-mesh, though a mesh can miss the band edges.", "d is half of χ⁽²⁾, in Voigt's notation with x along a and z along c. Symmetry, and Kleinman's at low frequency, gives the entries that aren't listed, and all change sign in the inverted crystal.", "A powder's d is Kurtz and Perry's root mean square over orientations, which ignores phase matching. The largest d is a size, without its sign.", "Miller's ratio is the powder's d over the cube of the mean linear susceptibility.", "The remaining notes are on the crystal's structure and ground state.", "The gap of a halide in r²SCAN is typically 25 to 35% too narrow, by our tests."], "structure": {"cell": {"a": 14.08, "c": 4.266}, "sites": [["Ba", "3f", 0.178, 0, 0], ["Ba", "3f", 0.6267, 0, 0], ["Ba", "6k", 0.1662, 0.4755, 0.5], ["Cl", "2c", "1/3", "2/3", 0], ["Cl", "3g", 0.8113, 0, 0.5], ["F", "1a", 0, 0, 0], ["F", "3f", 0.4386, 0, 0], ["F", "3g", 0.2797, 0, 0.5], ["F", "6j", 0.1823, 0.3759, 0], ["F", "6k", 0.1256, 0.6382, 0.5]], "relaxed_in": "r²SCAN", "starting_structure": "a calculated one from the Materials Project"}, "values": {"powder_d_pm_per_V": 0.09, "largest_d_with_pump_and_harmonic_polarised_alike_pm_per_V": 0.13, "light_polarised_for_that_d": "along a", "d_pm_per_V": {"d11": 0.13}, "refractive_indices_for_light_polarised": {"across c": 1.612, "along c": 1.62}, "miller_ratio_pm_per_V": 0.021}, "ground_state": {"method": "r²SCAN", "program": "dft", "energy_above_hull_meV_per_atom": 5, "magnetic_order": "none"}, "run_times": {"this_property": ["r²SCAN DFPT Raman tensors and χ⁽²⁾ with their ground state (36 atoms, 16 k-points, 20-point k-mesh for the density and further k-points of its own for the field's response): 3.6 min on 16 vCPUs (Intel Xeon)."]}}